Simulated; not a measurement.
{"material": "amorphous Si₁₇Se₅₇.₃Te₂₅.₇", "family": "chalcogenide glasses", "design": {"Ge": 0, "As": 0, "Sb": 0, "Si": 17, "Ga": 0, "chalcogens": {"Se": 69, "Te": 31}}, "nominal_atomic_percent": {"Si": 17, "Se": 57.27, "Te": 25.73}, "method": "A learned potential (a NEP fitted to r²SCAN-D3) cooled 16 melts of about 400 atoms from 1400 K at 0.5 K/ps in LAMMPS. The melts were cooled under 0.1 GPa, which was then released. The densities and neighbours are the potential's, at 300 K, over the 16 that stayed amorphous. The mean coordination counts an atom's neighbours, which lie within 1.18 times the sum of the covalent radii. The neighbours are counted in the same way. The rest are means over small cells, which the potential quenched faster. r²SCAN-D3 in the DFT code relaxed the atoms without spin, in a cell whose volume the potential had set, and HSE06 was run on the result. A gap lies between a cell's highest filled and lowest empty levels at Γ. The gap without tail states leaves about four orbitals per hundred atoms out of each band. The formation energy is from the elements' crystals, with no correction. The quench is many orders of magnitude faster than any real melt's, and the glass has no hydrogen or pores, so a deposited film may be denser or lighter. This composition may crystallise or unmix when it is really melted. In tests r²SCAN-D3 lowered the potential's resting cells by 20 to 75 meV/atom, so the potential's structures are approximate.", "check_against_measurements": {"summary": "This method's density was compared with 44 bulk chalcogenide glasses. It was 5% low on average and 12% low at worst, and a change between any two was off by 4.4% (root mean square). Between like glasses of one series it did no better than keeping the volume of an atom constant. The error follows the composition, for a reason that is unchecked. Ge–As–Se glasses with at most 25% Ge and at least 60% Se were 6 to 10% too light and GeS₂ 12%, while selenides with 33 to 40% Ge were within 2%, glasses with Ga within about 3%, and tellurides 0 to 5% too light. The number density is the same quantity over the known mean mass, so it has the same errors. No deposited film was compared, and nor was any gap, formation energy or coordination number.", "properties": {"density": {"bar": "met", "least_change_taken_as_resolved": "13%"}, "number density": {"bar": "met", "least_change_taken_as_resolved": "13%"}}}, "density_g_per_cm3": {"mean": 4.107, "standard_error": 0.007}, "atoms_per_nm3": {"mean": 29.856, "standard_error": 0.052}, "mean_coordination": {"mean": 2.376, "standard_error": 0.003}, "formation_energy_ev_per_atom": {"mean": -0.15, "standard_error": 0.003}, "r2scan_gap_ev": {"mean": 0.824, "standard_error": 0.142}, "r2scan_gap_without_tail_states_ev": {"mean": 1.416, "standard_error": 0.038}, "hse06_gap_ev": {"mean": 1.179, "standard_error": 0.203}, "hse06_gap_without_tail_states_ev": {"mean": 1.911, "standard_error": 0.043}, "each_glass_density_g_per_cm3": [4.109, 4.102, 4.119, 4.068, 4.079, 4.109, 4.108, 4.146, 4.119, 4.143, 4.121, 4.088, 4.134, 4.128, 4.036, 4.106], "neighbours": {"Si": {"Si": {"number": 0.002, "distance_angstrom": 2.22}, "Se": {"number": 3.946, "distance_angstrom": 2.293}, "Te": {"number": 0.052, "distance_angstrom": 2.544}}, "Se": {"Si": {"number": 1.171, "distance_angstrom": 2.293}, "Se": {"number": 0.296, "distance_angstrom": 2.381}, "Te": {"number": 0.54, "distance_angstrom": 2.598}}, "Te": {"Si": {"number": 0.035, "distance_angstrom": 2.544}, "Se": {"number": 1.202, "distance_angstrom": 2.598}, "Te": {"number": 0.89, "distance_angstrom": 2.816}}}, "small_cells": {"asked": 6, "relaxed": 6, "with_hse06": 6, "whose_relaxation_ended_early": 0, "with_crystalline_order": 0}, "run_times": ["a learned potential's quench at 0.5 K/ps in LAMMPS, 4 melts to a run, 4 runs (400 atoms): 4,654 to 6,572 s each on 4 vCPUs (AMD EPYC).", "a learned potential's quench of 6 small cells in LAMMPS (82 atoms): 218 s on 4 vCPUs (AMD EPYC).", "r²SCAN-D3 relaxation, 6 runs (78 to 82 atoms): 196 to 677 s each on 16 vCPUs (Intel Xeon).", "r²SCAN-D3 single point, 6 runs (78 to 82 atoms): 14 to 26 s each on 16 vCPUs (AMD EPYC, Intel Xeon).", "HSE06 single point, 6 runs (78 to 82 atoms): 31 to 64 s each on 16 vCPUs (AMD EPYC, Intel Xeon)."]}